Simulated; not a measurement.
{"formula": "C16H14BN6Tl", "space_group": "P2_1", "property": "Bader charges", "method": {"name": "r²SCAN+rVV10, with Bader's analysis of the density", "program": "our DFT code", "known_error": "In our tests on over 100 crystals, our DFT code's and VASP's mean charges of an element differed by 0.01 e in the median, and by about 0.3 e at most, in perchlorates, where our DFT code's match a calculation with all the electrons."}, "notes": ["Sites are numbered by element in the order of the structure's list, and are given only where an element's atoms differ by 0.05 e or more.", "A Bader charge is not an oxidation state: in a salt it's usually smaller, and in an alloy it also counts how the atoms share the space.", "Our own script averages the atoms' charges, and gives any maximum of the density on a bond between two like atoms of a non-metal or metalloid to those atoms.", "The values leave out spin–orbit coupling.", "The remaining notes are on the crystal's structure and ground state.", "The gap in r²SCAN+rVV10 is typically 20 to 30% too narrow, by our tests."], "structure": {"cell": {"a": 10.396, "b": 6.347, "c": 12.059, "beta": 98.89}, "sites": [["Tl", "2a", 0.2369, 0.0019, 0.2557], ["B", "2a", 0.4909, 0.2337, 0.7918], ["C", "2a", 0.0388, 0.2977, 0.9064], ["C", "2a", 0.0506, 0.525, 0.2033], ["C", "2a", 0.0522, 0.8927, 0.8364], ["C", "2a", 0.0763, 0.6755, 0.5745], ["C", "2a", 0.1443, 0.1768, 0.9521], ["C", "2a", 0.143, 0.3529, 0.6432], ["C", "2a", 0.152, 0.9671, 0.9181], ["C", "2a", 0.1648, 0.6751, 0.4996], ["C", "2a", 0.2349, 0.3377, 0.5718], ["C", "2a", 0.2479, 0.5022, 0.4971], ["C", "2a", 0.2574, 0.8317, 0.9688], ["C", "2a", 0.3066, 0.6452, 0.9284], ["C", "2a", 0.3455, 0.4923, 0.4228], ["C", "2a", 0.4053, 0.5851, 0.0128], ["C", "2a", 0.4429, 0.3387, 0.4212], ["C", "2a", 0.4871, 0.9075, 0.6602], ["N", "2a", 0.059, 0.7242, 0.1689], ["N", "2a", 0.0636, 0.5181, 0.6459], ["N", "2a", 0.3229, 0.8794, 0.0708], ["N", "2a", 0.3571, 0.6435, 0.3464], ["N", "2a", 0.4123, 0.7272, 0.0968], ["N", "2a", 0.4598, 0.5899, 0.2969], ["H", "2a", 0.0124, 0.8102, 0.5777], ["H", "2a", 0.0322, 0.4613, 0.9312], ["H", "2a", 0.0532, 0.7331, 0.8043], ["H", "2a", 0.1308, 0.47, 0.265], ["H", "2a", 0.133, 0.2259, 0.7016], ["H", "2a", 0.1686, 0.809, 0.4446], ["H", "2a", 0.2211, 0.2455, 0.0121], ["H", "2a", 0.2775, 0.568, 0.8488], ["H", "2a", 0.2966, 0.1996, 0.5755], ["H", "2a", 0.3868, 0.1655, 0.8082], ["H", "2a", 0.4042, 0.84, 0.6912], ["H", "2a", 0.4606, 0.1992, 0.4722], ["H", "2a", 0.4717, 0.4537, 0.0187], ["H", "2a", 0.4861, 0.4139, 0.7578]], "relaxed_in": "r²SCAN+rVV10", "starting_structure": "a measured one from the Crystallography Open Database"}, "values": {"mean_charges_e": {"Tl": 0.73, "B": 2.06, "C": 0.23, "N": -1.03, "H": -0.02}, "charges_of_unlike_sites_e": {"C1": 0.54, "C2": 0.53, "C3": -0.05, "C4": 0.54, "C5": -0.03, "C6": 0.55, "C7": -0.01, "C8": -0.04, "C9": -0.03, "C10": -0.01, "C11": 0.49, "C12": -0.05, "C13": 0.47, "C14": 0.42, "C15": -0.06, "C16": 0.42, "N1": -1.31, "N2": -1.3, "N3": -0.75, "N4": -0.75, "N5": -1.03, "N6": -1.02, "H1": 0.06, "H2": 0.06, "H3": 0.1, "H4": 0.07, "H5": 0.06, "H6": 0.06, "H7": 0.08, "H8": 0.09, "H9": 0.07, "H10": -0.63, "H11": 0.1, "H12": 0.09, "H13": 0.12, "H14": -0.63}, "mean_basin_volumes_Å3": {"Tl": 33.0, "B": 2.4, "C": 10.6, "N": 13.2, "H": 7.2}}, "ground_state": {"method": "r²SCAN+rVV10", "program": "our DFT code", "energy_above_hull_meV_per_atom": 259, "magnetic_order": "none"}, "notes_on_the_results": {"notes": ["The basins leave out 2% of the cell, where the density is under 0.001 electrons per bohr³."]}, "run_times": {"this_property": ["Our DFT code, r²SCAN+rVV10 single point with Bader charges (76 atoms, 48 k-points): 59 s on 16 vCPUs (AMD EPYC)."]}}